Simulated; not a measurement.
{"formula": "TbNi2Ge2", "space_group": "I4/mmm", "property": "shifts of the vibrations at Γ with pressure", "method": {"name": "harmonic modes at Γ, from force constants by perturbation theory in r²SCAN, in cells with 2% less and more volume, with the shape and atoms relaxed", "program": "Our DFT code, with our own scripts for the modes and their slopes", "known_error": "In our only test on a metal, Sb, the slope was nearly twice the measured one, while in 14 insulators without moments, half of 62 measured slopes, all under 10 cm⁻¹ per GPa, were met within 0.4."}, "notes": ["A Grüneisen parameter is −d ln ν/d ln V, and a slope is that times the frequency over the bulk modulus, both at zero pressure and 0 K.", "In our tests, two codes' Grüneisen parameters differed by up to 0.15 for lines above 170 cm⁻¹, and mostly by up to 0.4 for those from 90 to 150, and none under 90 was compared. For a line near 90 cm⁻¹ that pressure softens fast, they were −5.9 and −4.4.", "In our tests on 20 non-magnetic metals in r²SCAN, 1.5 times the k-points along each axis changed the highest line's Grüneisen parameter by 3% or less in 18, and by 10 and 14% in the other two.", "The k-points can move a metal's low modes far: in our tests a denser mesh raised one by half in one metal, and made a large imaginary one real in another.", "Our tests of these vibrations against measurement had no crystal with a partly filled 4f shell in the core.", "The remaining notes are on the crystal's structure and ground state.", "Tb is calculated as trivalent, with its 4f electrons held in the core, so their moment and levels are left out. Its PAW file is pslibrary's, regenerated with an added f projector that was set by agreement with VASP."], "caution": "Some of these results are doubtful; see the notes after them.", "values": {"highest_mode_slope_cm-1_per_GPa": 3.4, "highest_mode_gruneisen_parameter": 1.72, "least_gruneisen_parameter_of_modes_from_50_cm-1": 1.58, "modes": [{"frequency_cm-1": 72, "symmetry": "Eg", "allowed_in": "Raman", "gruneisen_parameter": 2.6, "slope_cm-1_per_GPa": 1.4, "kinetic_energy_and_motion": "Ni 56%, Ge 44%"}, {"frequency_cm-1": 115, "symmetry": "A2u", "allowed_in": "infrared", "gruneisen_parameter": 2.4, "slope_cm-1_per_GPa": 2.1, "kinetic_energy_and_motion": "Tb 62%, Ge 24%"}, {"frequency_cm-1": 121, "symmetry": "Eu", "allowed_in": "infrared", "gruneisen_parameter": 2.5, "slope_cm-1_per_GPa": 2.3, "kinetic_energy_and_motion": "Tb 62%, Ni 24%"}, {"frequency_cm-1": 173, "symmetry": "B1g", "allowed_in": "Raman", "gruneisen_parameter": 1.82, "slope_cm-1_per_GPa": 2.4, "kinetic_energy_and_motion": "Ni 100%"}, {"frequency_cm-1": 235, "symmetry": "A2u", "allowed_in": "infrared", "gruneisen_parameter": 1.58, "slope_cm-1_per_GPa": 2.9, "kinetic_energy_and_motion": "Ni 58%, Ge 42%; stretches Ni–Ge"}, {"frequency_cm-1": 240, "symmetry": "A1g", "allowed_in": "Raman", "gruneisen_parameter": 2.3, "slope_cm-1_per_GPa": 4.2, "kinetic_energy_and_motion": "Ge 100%"}, {"frequency_cm-1": 258, "symmetry": "Eu", "allowed_in": "infrared", "gruneisen_parameter": 1.6, "slope_cm-1_per_GPa": 3.2, "kinetic_energy_and_motion": "Ge 51%, Ni 49%; stretches Ni–Ge"}, {"frequency_cm-1": 260, "symmetry": "Eg", "allowed_in": "Raman", "gruneisen_parameter": 1.72, "slope_cm-1_per_GPa": 3.4, "kinetic_energy_and_motion": "Ge 56%, Ni 44%; stretches Ni–Ge"}], "bulk_modulus_GPa": 130, "percent_change_of_axes_for_1_percent_of_volume": {"a": 0.34, "c": 0.32}}, "structure": {"cell": {"a": 4.046, "c": 9.722}, "sites": [["Tb", "2a", 0, 0, 0], ["Ni", "4d", 0, 0.5, 0.25], ["Ge", "4e", 0, 0, 0.3703]], "relaxed_in": "r²SCAN", "starting_structure": "a calculated one from the Materials Project"}, "ground_state": {"method": "r²SCAN", "program": "our DFT code", "energy_above_hull_meV_per_atom": 0, "magnetic_order_without_4f_moments": "none"}, "notes_on_the_results": {"notes": ["If it's really a metal, free electrons largely hide the infrared lines.", "A separate calculation of its harmonic spectrum, by frozen waves, found no imaginary mode at its own wavevectors."]}, "run_times": {"this_property": ["Our DFT code, r²SCAN relaxation in a fixed cell, 5 runs (5 atoms, 1,125 k-points): from 26 s (2 steps) to 37 s (3 steps) on 4 vCPUs (Intel Xeon), summing to 2.5 min.", "Our DFT code, r²SCAN DFPT Γ-point phonons with their ground state, 3 runs (5 atoms, 1,125 k-points): 84 s to 4.9 min each on 16 vCPUs, summing to 7.7 min.", "Together these used 2.2 vCPU-hours."]}}